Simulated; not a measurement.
{"property": "XPS core-level shifts at a defect", "host": "orthorhombic Si₂N₂O", "formula": "Si2N2O", "space_group": "Cmc2_1", "defect": "Al on a site of Si next to F on a site of O", "symbol": "Al_Si–F_O(0)", "charge": 0, "series": ["Core-level shifts of Al in orthorhombic Si₂N₂O", "Core-level shifts of F in orthorhombic Si₂N₂O", "Core-level shifts of the host's atoms around a guest on a site of Si next to F on a site of O in orthorhombic Si₂N₂O"], "method": "Every value is calculated by DFT, and not measured, in the plane-wave PAW program VASP 6.6.1. The cell has 160 sites, on a lattice from r²SCAN in our DFT code, with one mean-value k-point, a cutoff of 410 eV and the PAW files Al_GW, F, N, O and Si_GW. The start is the lowest state of this charge in an earlier search of many sites, shapes and spins, in r²SCAN and HSE06. Its relaxation is in the meta-GGA r²SCAN, as a closed shell. That state's bonds, charges and core levels are used to choose at most three atoms, within 5.5 Å of the defect. On that structure, r²SCAN, the screened hybrid HSE06 and the GGA PBEsol give each one's binding energy as the difference of two total energies (ΔSCF), without and with a whole core hole. Its electron leaves the cell, the valence electrons relax, and the atoms and the other core electrons are held. The hole has no spin, and there is no spin–orbit coupling. Such an energy holds a constant of the PAW file, so only its shift is given, from a reference in the same supercell. Our own code aligns each cell with the perfect one by its far atoms' core levels, and takes out the potential of a charged defect's images, as Kumagai and Oba's point charges (Phys. Rev. B 89, 195205) in the crystal's calculated static permittivity. Bader charges are from critic2, with the smooth valence density summed in the whole density's basins, so they can differ from all-electron ones. The warm-ups start from neutral atoms' density, which in a charged cell draws a harmless warning from VASP's mixer (BRMIX).", "definitions": "A positive shift is to a higher binding energy. It's that between two peaks of one sample, with one Fermi level, in the limit of few defects. A defect that moves the Fermi level also moves all the peaks together, which isn't counted. A charged defect's own potential is counted, with no screening by free carriers or by a nearby defect of the other sign. The initial-state part is from the Kohn–Sham core level in the ground state, and the screening part is the rest, which is negative where the electrons screen the hole better than at the reference. The final state is the one that an SCF with a closed shell reached, and there are no satellites, widths or intensities. Few atoms lie beside a dilute defect, so a shift doesn't show that its peak could be seen. A small v is a vacancy.", "lab_check": "This method missed its lab check, whose mark was a mean miss of 25%. On 36 shifts of a host's atom with one or two known bonds changed, r²SCAN's mean miss was 0.63 eV, or 56% of the measured shifts' mean size (59% in HSE06 and 52% in PBEsol). Of the 34 that were measured at 0.3 eV or more, it gave 33 the right sign and 1 almost no shift, but it gave the smaller shift of Si–H in silicon the wrong sign. All are lines of O, C, Si, Ge or As, so no metal's line was checked, and none was measured at a lone defect in a bulk crystal. They are of the same bond at a surface, at an interface or in a film, where its strain, screening and charge differ. Our shift was too large in 13 of the 14 where our defect was charged (mostly O–H), and too small in 15 of the 22 where it was neutral. On 6 shifts between two forms of a guest, mostly in heavily doped or implanted samples, r²SCAN's mean miss was 2.55 eV (89%), with every sign right. Most of that miss is from two shifts in SiO₂ between forms of opposite charge, which it made about 2.5 times too large.", "known_error": "In our tests in r²SCAN, a cell about twice as large moved 35 shifts at 16 charged defects by a mean 0.02 eV (1.5% of their mean size) and at most 0.08, and 12 shifts at 6 neutral ones by a mean 0.04 eV (6%) and at most 0.15, at a deep defect in silicon. A cutoff of 600 eV with harder PAW files for the light elements moved 20 shifts by a mean 0.01 eV (0.7%). Like atoms' core levels in the perfect cells differ by up to 0.04 eV, and mostly by under 0.01, so a shift of under 0.1 eV means little. Searching 61 defects again, with three times the random moves, found a lower state at 7 of their 183 stable charges (4%).", "notes": ["In our tests on a few gas molecules, the frozen core of this PAW file for Al put two Al 2p shifts a mean 0.15 eV (12%) off all-electron ΔSCF's in PySCF."], "lines": [{"line": "Al 2p", "atom": "Al1", "which": "the defect's own Al", "neighbours_in_r²SCAN": "3 N at 1.79 to 1.80 Å and 1 F at 1.83 Å", "Bader_charge_in_r²SCAN_e": 2.44, "against": "the line of Al_Si(-1) in the same crystal", "shift_eV": {"r²SCAN": 1.6, "HSE06": 1.63, "PBEsol": 1.55}, "agreement_between_methods": "The three methods agree on the sign. They span 0.08 eV, or 5% of their mean size.", "parts_in_r²SCAN_eV": {"initial_state": 1.59, "screening": 0.01}, "alignment_and_images_included_in_r²SCAN_eV": 0.55, "reference_sites_in_r²SCAN": [{"neighbours": "1 O at 1.72 Å and 3 N at 1.83 to 1.84 Å", "Bader_charge_e": 2.44}]}, {"line": "F 1s", "atom": "F2", "which": "the defect's own F", "neighbours_in_r²SCAN": "1 Si at 1.70 Å and 1 Al at 1.83 Å", "Bader_charge_in_r²SCAN_e": -0.91, "against": "the line of F_O(+1) in the same crystal", "shift_eV": {"r²SCAN": -0.79, "HSE06": -0.8, "PBEsol": -0.76}, "agreement_between_methods": "The three methods agree on the sign. They span 0.04 eV, or 5% of their mean size.", "parts_in_r²SCAN_eV": {"initial_state": -1.06, "screening": 0.27}, "alignment_and_images_included_in_r²SCAN_eV": -0.54, "reference_sites_in_r²SCAN": [{"neighbours": "2 Si at 1.79 Å", "Bader_charge_e": -0.92}]}, {"line": "N 1s", "atom": "N5", "which": "the N whose bonds the defect changes most, or one of several such, which is on or near a site of its own, 1.8 Å from the nearest part of the defect", "neighbours_in_r²SCAN": "2 Si at 1.69 Å and 1 Al at 1.79 Å", "Bader_charge_in_r²SCAN_e": -2.31, "against": "the line of N in the perfect crystal", "shift_eV": {"r²SCAN": -0.73, "HSE06": -0.74, "PBEsol": -0.7}, "agreement_between_methods": "The three methods agree on the sign. They span 0.04 eV, or 6% of their mean size.", "parts_in_r²SCAN_eV": {"initial_state": -0.74, "screening": 0.01}, "alignment_and_images_included_in_r²SCAN_eV": 0.0, "reference_sites_in_r²SCAN": [{"neighbours": "3 Si at 1.72 to 1.73 Å", "Bader_charge_e": -2.31}]}], "structure_in_r²SCAN": {"shape": "One Al lies on a 4-fold site of Si, with 3 N at 1.79 to 1.80 Å and 1 F at 1.83 Å. One F lies on a 2-fold site of O, with 1 Si at 1.70 Å and 1 Al at 1.83 Å. Those two atoms are 1.83 Å apart.", "largest_force_eV_per_Å": 0.02, "triplet_above_the_closed_shell_at_this_structure_and_k_point_eV": 6.01, "nearest_and_most_shifted_atoms": {"columns": "atom, x, y and z (Å from the defect's middle), Bader charge (e), and initial-state shift (eV; Al 2p, F 1s, N 1s and Si 2p) from its own site in the perfect crystal, or for one of the defect's own atoms from its reference", "rows": ["Al1 -0.889 -0.181 -0.133 +2.44 +1.59", "F2 0.890 0.181 0.133 -0.91 -1.06", "Si3 2.527 -0.201 -0.121 +3.11 +0.87", "N4 -1.760 1.144 0.690 -2.31 -0.68", "N5 -1.136 -0.307 -1.899 -2.31 -0.74", "N6 -1.127 -1.773 0.664 -2.31 -0.68", "N7 3.316 1.076 0.650 -2.31 +0.46", "N8 2.719 -1.694 0.649 -2.30 +0.47", "N9 2.739 -0.324 -1.789 -2.30 +0.44", "Si10 -2.088 0.923 -2.566 +3.13 -0.31", "Si11 -0.800 -1.828 -2.566 +3.13 -0.25", "Si12 -0.808 -1.847 2.319 +3.13 -0.23", "Si13 -2.104 0.943 2.332 +3.13 -0.29", "Si14 -2.074 -2.950 -0.107 +3.13 -0.26", "Si15 -2.119 2.600 -0.108 +3.13 -0.27", "N16 -1.734 2.435 -1.788 -2.31 -0.13"]}, "references": {"Al_Si(-1)": "One Al lies on a 4-fold site of Si, with 1 O at 1.72 Å and 3 N at 1.83 to 1.84 Å.", "F_O(+1)": "One F lies on a 2-fold site of O, with 2 Si at 1.79 Å."}, "primitive_cell_Å": ["0.0000 0.0000 4.8559", "4.4423 2.7505 0.0000", "-4.4423 2.7505 0.0000"], "supercell_matrix": [[-2, 2, 1], [-2, -2, -1], [0, -2, 1]], "nearest_image_Å": 13.5}, "run_times": ["r²SCAN relaxation in VASP, with core levels and a triplet's single point, 3 runs (160 atoms): 698 to 962 s each on 16 vCPUs (AMD EPYC).", "r²SCAN relaxation of the perfect cell in VASP, with core levels (160 atoms): 292 s on 16 vCPUs (AMD EPYC).", "r²SCAN single point in VASP, and its Bader charges in critic2, 4 runs (160 atoms): 290 to 421 s each on 16 vCPUs (AMD EPYC).", "r²SCAN single points without a core hole and with each, in VASP, from a semilocal warm-up, 4 runs (160 atoms): 512 to 770 s each on 16 vCPUs (AMD EPYC).", "HSE06 single point without a core hole, in VASP, from a semilocal warm-up, 4 runs (160 atoms): 678 to 1,002 s each on 16 vCPUs (AMD EPYC).", "HSE06 single point with a core hole, in VASP, from a semilocal warm-up, 6 runs (160 atoms): 675 to 961 s each on 16 vCPUs (AMD EPYC, Intel Xeon).", "PBEsol single points without a core hole and with each, in VASP, from a semilocal warm-up, 4 runs (160 atoms): 149 to 514 s each on 16 vCPUs (AMD EPYC).", "PBEsol single point without a core hole, in VASP, from a semilocal warm-up (160 atoms): 70 s on 16 vCPUs (AMD EPYC)."]}